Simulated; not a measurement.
{"formula": "K2Ni3Se4", "space_group": "Fmmm", "property": "band gap", "method": {"name": "HSE06, without phonons or spin–orbit coupling, but for the values that name the coupling", "program": "dft", "known_error": "In our tests on eight compounds of Cr, Fe, Co or Ni without moments, HSE06's gap was always wider than the measured one, by 0.5 to 2.3 eV, about as much as it lay above plain r²SCAN's."}, "notes": ["HSE06's band edges were sought on its k-mesh, at points where the ground state's bands lie at or near their edges, and where its own levels pointed to a narrower gap. So a place that symmetry doesn't fix is usually taken from those bands, and is only rough.", "Coordinates of k are in the reciprocal axes of the conventional cell."], "structure": {"cell": {"a": 6.051, "b": 10.369, "c": 13.439}, "sites": [["K", "8i", 0, 0, 0.3494], ["Ni", "4a", 0, 0, 0], ["Ni", "8e", 0.25, 0.25, 0], ["Se", "16m", 0, 0.1666, 0.1147]], "relaxed_in": "r²SCAN", "starting_structure": "a calculated one from the Open Quantum Materials Database"}, "values": {"band_gap_eV": 1.61, "gap_type": "indirect", "valence_top_at": "near k = (0.67, 0, 0)", "conduction_bottom_at": "near k = (0.46, 0, 1)", "least_direct_gap_eV": 1.9, "least_direct_gap_at": "near k = (0.54, 0, 1)", "band_gap_with_spin_orbit_eV": 1.61}, "ground_state": {"method": "r²SCAN", "program": "dft", "energy_above_hull_meV_per_atom": 0, "band_gap_eV": 0.57, "magnetic_order": "none"}, "notes_on_the_results": {"notes": ["Spin–orbit coupling doesn't change the gap in r²SCAN on this structure, and so is taken not to change HSE06's."]}, "run_times": {"this_property": ["HSE06 single point with band energies (9 atoms, 84 k-points, bands at 8 k-points): 36 s on 16 vCPUs (Intel Xeon).", "r²SCAN+SOC single point with band energies (9 atoms, 84 k-points, with a search for the band edges over many further k-points): 17 s on 16 vCPUs (Intel Xeon).", "Together these used 14 vCPU-minutes.", "Of these, the runs added for a study of the band edges with spin–orbit coupling (methods run: r²SCAN+SOC) used 4.5 vCPU-minutes.", "A calculation may also rest on runs that weren't added for it."]}}